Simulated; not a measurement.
{"formula": "MnRu3", "space_group": "Imm2", "property": "relaxed structure and formation energy", "method": {"name": "r²SCAN", "program": "dft", "known_error": "On magnetic metals in our tests, it missed measured formation enthalpies by 0.08 eV per atom and volumes by 2% on average. Its competing phases and elements may have used any of our builds. Put on one zero, their energies agreed within 0.13 meV per atom in nine of ten, but about one magnetic run in fifty ended in another state."}, "notes": ["A learned potential took the relaxation's first steps, and DFT finished it. No distortion of lower symmetry was looked for, except any that an order of spins or orbitals brings, so the crystal may be unstable against one.", "The hull is built from a list of measured and predicted phases of these elements, in the same method. Most of those were relaxed by a learned potential and then loosely by DFT, which in a few left the potential's cell as it was.", "In our tests the cohesive energies of 22 transition metals missed by 0.4 eV per atom on average, and a compound carries its elements' errors in proportion.", "The states at the Fermi level are averaged over about 0.1 eV.", "A label such as Ru1 counts that element's sites, in the structure's order.", "The formation energy is relative to antiferromagnetic δ-Mn (lower in r²SCAN than its usual form) and hcp Ru.", "r²SCAN can give a metal moments that are too large, or that the real one lacks, and can choose the wrong order."], "caution": "Some of these results are doubtful; see the notes after them.", "values": {"formation_energy_eV_per_atom": -0.025, "energy_above_hull_meV_per_atom": 36, "cohesive_energy_eV_per_atom": 5.55, "band_gap_eV": 0.0, "states_at_fermi_level_per_eV_per_atom": 0.78, "unenhanced_sommerfeld_coefficient_mJ_per_K2_per_mol_of_atoms": 1.83, "density_g_per_cm3": 11.09, "volume_Å3_per_atom": 13.4, "magnetic_order": "antiferromagnetic", "kind_of_order_is_decided_in_this_method": true, "net_moment_μB_per_formula_unit": 0.0, "dimensions_of_bonding": 3, "is_polar": true, "nearest_neighbours_Å": {"Mn–Ru": 2.63, "Ru–Ru": 2.63}, "neighbours": {"Mn": "10 Ru at 2.63 to 2.69 Å and 2 Mn at 2.71 Å [anticuboctahedron]", "Ru1": "8 Ru (4 at 2.63, 2 at 2.65 and 2 at 2.71 Å) and 4 Mn (2 at 2.67 and 2 at 2.69 Å) [anticuboctahedron]", "Ru2": "3 Mn (1 at 2.63 and 2 at 2.65 Å) and 9 Ru at 2.63 to 2.71 Å [anticuboctahedron]"}, "lowest_mixture_of_other_formulas": [{"formula": "MnRu", "space_group": "Pm-3m", "share_of_atoms": 0.5, "formation_energy_eV_per_atom": -0.122, "structure_is_by_analogy": true}, {"formula": "Ru", "share_of_atoms": 0.5}], "energy_above_that_mixture_meV_per_atom": 36}, "structure": {"cell": {"a": 2.707, "b": 8.554, "c": 4.631}, "sites": [["Mn", "2a", 0, 0, 0], ["Ru", "2b", 0, 0.5, -0.0028], ["Ru", "4d", 0, 0.2484, 0.6638]], "relaxed_in": "r²SCAN", "before_relaxation": {"source": "a calculated one from the Alexandria database", "space_group": "Imm2", "cell": {"a": 2.697, "b": 8.483, "c": 4.645}, "sites": [["Mn", "2a", 0, 0, 0], ["Ru", "2b", 0, 0.5, 0.0091], ["Ru", "4d", 0, 0.254, 0.6701]]}}, "notes_on_the_results": {"notes": ["Another structure of this formula, one from the Materials Project in space group P6_3/mmc, lies 1 meV per atom below the crystal, which counts as a tie, and has nearly the same volume.", "In its magnetic order, a distortion shifts atoms by up to 0.02 Å, which is averaged out in the structure that is given."]}, "run_times": {"relaxation_and_ground_state": ["The learned potential PET-OMat, first guess at the structure, which DFT may not use (4 atoms): 8 s on 4 vCPUs (AMD EPYC).", "r²SCAN single point, 2 runs (4 atoms, spin-polarised): 35 s (192 k-points) and 93 s (960 k-points, light settings) on 4 vCPUs (Intel Xeon).", "r²SCAN relaxation, 5 runs (spin-polarised): from 21 s (4 atoms, 768 k-points, 6 steps) to 65 s (16 atoms, 192 k-points, 6 steps) on 16 vCPUs (Intel Xeon), summing to 3.5 min.", "r²SCAN single point, 4 runs (spin-polarised, light settings): from 23 s (4 atoms, 960 k-points) to 32 s (8 atoms, 480 k-points) on 4 vCPUs (Intel Xeon), summing to 1.7 min.", "r²SCAN single point, 8 runs (spin-polarised): from 15 s (8 atoms, 512 k-points, light settings) to 68 s (16 atoms, 256 k-points, light settings) on 16 vCPUs (Intel Xeon), summing to 4.0 min.", "r²SCAN single point with band energies (8 atoms, 900 k-points, bands at 583 k-points, spin-polarised): 71 s on 16 vCPUs (Intel Xeon).", "Together these used 2.6 vCPU-hours."]}}